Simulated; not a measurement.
{"formula": "USeS", "space_group": "Pnma", "property": "band gap", "method": {"name": "HSE06, without phonons or spin–orbit coupling", "program": "dft", "known_error": "We have no test on such magnets, and in our tests on four magnetic dioxides of actinides HSE06 missed the measured gap by 0.3 eV on average."}, "notes": ["HSE06 with spin–orbit coupling isn't set up here for magnets.", "Spin–orbit coupling, which is left out, splits a partly filled f shell, and may change this gap markedly.", "The remaining notes are on the crystal's structure and ground state.", "A partly filled 5f shell has several states in r²SCAN, and a calculation can end in one that is up to 0.1 eV per atom above the lowest, with another gap and another ranking of the magnetic orders.", "The ground state's moments on uranium are the spins alone, without the orbital moments that spin–orbit coupling brings. The real moments on uranium, and their order, may be quite different, or they may vanish.", "r²SCAN puts the filled 5f levels of uranium too high and the empty ones too low, which can close a gap, and then makes its magnetic order unreliable.", "r²SCAN can give a metal moments that are too large, or that the real one lacks, and can choose the wrong order."], "caution": "Some of these results are doubtful; see the notes after them.", "values": {"band_gap_eV": 0.54, "gap_type": "direct", "valence_top_at": "Γ", "conduction_bottom_at": "Γ", "least_direct_gap_eV": 0.54, "band_gap_with_spin_orbit_eV": null}, "structure": {"cell": {"a": 7.383, "b": 4.183, "c": 8.667}, "sites": [["U", "4c", 0.2309, 0.25, 0.1245], ["Se", "4c", 0.4698, 0.25, 0.835], ["S", "4c", 0.3563, 0.25, 0.432]], "relaxed_in": "r²SCAN", "starting_structure": "a calculated one from the Materials Project"}, "ground_state": {"method": "r²SCAN", "program": "dft", "energy_above_hull_meV_per_atom": 0, "band_gap_eV": 0.0, "band_gap_with_spin_orbit_eV": 0.0, "magnetic_order": "ferromagnetic", "kind_of_order_is_decided_in_this_method": false}, "notes_on_the_results": {"notes": ["Both edges belong to the majority spin.", "HSE06's state is the lower of two that were found with the d or f orbitals filled differently, by 38 meV per atom.", "The structure was relaxed as a metal's, since r²SCAN leaves it no gap.", "The remaining notes are on the crystal's structure and ground state.", "Learned potentials relaxed some other structures of this formula and put them higher, and DFT didn't calculate them, so one may still be lower.", "The magnetic order is undecided, since the lowest states are too close to rank with confidence.", "The gap depends on the order: in r²SCAN and on the same k-points, another state, with opposed spins and no net moment, has a gap of 0.21 eV.", "The ground state's bands, in r²SCAN, touch or overlap only slightly, and that functional can close a real gap.", "Spin–orbit coupling takes the ground state's density of states at the Fermi level from 0.02 to 0.06 per eV per atom."]}, "run_times": {"this_property": ["HSE06 single point with band energies (12 atoms, 72 k-points, bands at 5 k-points, spin-polarised): 18 min on 16 vCPUs (AMD EPYC).", "HSE06 single point with band energies, 2 runs (12 atoms, 72 k-points, spin-polarised): 6.4 min (bands at 5 k-points) and 8.6 min (bands at 10 k-points) on 32 vCPUs (AMD EPYC).", "PBEsol+U single point, 2 runs (12 atoms, 8 k-points, spin-polarised): 18 to 35 s each on 4 vCPUs (AMD EPYC).", "PBEsol+U search for the lowest filling of the orbitals (12 atoms, 8 k-points, spin-polarised, light settings): 76 s on 4 vCPUs (AMD EPYC).", "Together these used 13 vCPU-hours."]}}